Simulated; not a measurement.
{"formula": "Mg2IrSi", "space_group": "P6_3/mmc", "property": "Mössbauer parameters", "of": {"nucleus": "193Ir"}, "method": {"name": "r²SCAN", "program": "dft", "known_error": "These runs use's own PAW data, which differ from the ground state's."}, "notes": ["Spin–orbit coupling is left out, which can move the gradients at and beside Ir. In our tests it moved some heavy elements' by next to nothing, and Bi's in Bi₂Se₃ by over half."], "structure": {"cell": {"a": 4.167, "c": 8.835}, "sites": [["Mg", "4f", "1/3", "2/3", 0.584], ["Ir", "2c", "1/3", "2/3", 0.25], ["Si", "2b", 0, 0, 0.25]], "relaxed_in": "r²SCAN", "starting_structure": "a calculated one from the Open Quantum Materials Database"}, "values": {"sites": {"Ir": {"isomer_shift_mm_per_s": 0.74, "quadrupole_splitting_mm_per_s": -0.65, "Vzz_1e21_V_per_m2": -4.2, "asymmetry": 0, "Vzz_axis": "along c"}}}, "ground_state": {"method": "r²SCAN", "program": "dft", "energy_above_hull_meV_per_atom": 0, "magnetic_order": "none"}, "notes_on_the_results": {"notes": ["The parameters are for atoms at rest. Velocities are for the γ ray of 73 keV. The splitting has the sign of eQVzz, for the ground level's tabulated quadrupole moment Q of +751 mb (Stone, IAEA, INDC(NDS)-0833, 2021).", "By Löwdin's projections in the DFT code, Ir's d orbitals hold 8.46 electrons, and dxy + dx²−y² − (dxz + dyz)/2 − dz² is −0.12, with z along the axis of Vzz. These counts move charge from anions to cations, so they compare only between sites with like neighbours, and to about 0.03 electron. A positive imbalance makes Vzz more positive, but uneven p orbitals, which aren't counted, often outweigh it.", "The isomer shift is against Ir metal, from the density at the nucleus by a straight line that is fitted to the measured shifts of 7 sites. So few sites make the known error itself unsure, and five of them are complex ions, which we calculated in salts of our own choice."]}, "run_times": {"this_property": ["r²SCAN single point with electric field gradients (8 atoms, 4,000 k-points): 37 s on 4 vCPUs (Intel Xeon).", "r²SCAN single point with electric field gradients on a coarser k-mesh as a check (8 atoms, 1,800 k-points): 29 s on 4 vCPUs (Intel Xeon).", "r²SCAN single point (8 atoms, 864 k-points): 11 s on 4 vCPUs (AMD EPYC).", "Together these used 5.1 vCPU-minutes."]}}